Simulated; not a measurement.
{"formula": "MgTiO3", "space_group": "R3c", "property": "quasiparticle band gap", "method": {"name": "G₀W₀ from r²SCAN with the DFT code's correction for the incomplete basis, without phonons or spin–orbit coupling", "program": "The DFT code, with the basis correction from", "known_error": "In our tests on 28 compounds of Ti, V or Cr, G₀W₀ from r²SCAN with the basis correction and the self-energy's diagonal alone missed 9 measured band gaps by 0.3 eV on average (by 6% in the median) and by 0.9 at worst, and was too wide in 7 and too narrow in 2. It lay from 0.27 eV below to 2.61 eV above the 19 measured optical gaps, which excitons can lower, and differed from them by 32% in the median. Spin–orbit coupling was included in 24 of those tests."}, "notes": ["Excitons absorb light below this gap: by some tens of meV in a covalent semiconductor, by up to several tenths of an eV in an oxide, and by 1 to 4 eV where molecular ions or separate groups, such as NO₂⁻ or VO₄³⁻, hold them.", "Coordinates of k are in the reciprocal axes of the conventional cell."], "caution": "The crystal's structure or ground state is in some doubt; see the notes after the results.", "structure": {"cell": {"a": 5.069, "c": 13.74}, "sites": [["Mg", "6a", 0, 0, 0], ["Ti", "6a", 0, 0, 0.2141], ["O", "18b", 0.0426, 0.3465, 0.2735]], "relaxed_in": "r²SCAN", "starting_structure": "a calculated one from the Materials Cloud three-dimensional crystals database, as copied in the data set Massive Atomic Diversity"}, "values": {"band_gap_eV": 5.47, "gap_type": "indirect", "valence_top_at": "Γ", "conduction_bottom_at": "near k = (0.34, 0.31, 0.03)", "least_direct_gap_eV": 5.65, "least_direct_gap_at": "near k = (0.33, 0.33, 0)", "numerical_error_eV": 0.25, "quasiparticle_weight_at_valence_top": 0.75, "quasiparticle_weight_at_conduction_bottom": 0.74, "gap_between_the_same_states_in_r²SCAN_eV": 3.9, "gap_between_the_same_states_with_bare_exchange_eV": 16.5}, "measured": ["Measured on MgTiO3 (geikielite, R-3): band gap 3.7 eV.", "Measured on MgTiO3 (R-3): band gap 3.7 eV (298 K)."], "ground_state": {"method": "r²SCAN", "program": "dft", "energy_above_hull_meV_per_atom": 21, "band_gap_eV": 3.89, "magnetic_order": "none"}, "notes_on_the_results": {"notes": ["On 64 k-points, with the screening and the empty bands cut off at 100 eV, G₀W₀'s gap is an unconverged 5.58 eV between the final edge states. Extrapolating the mesh, from 27 and 64 points, changes that by 0.00 eV. The DFT code's own correction for the incomplete basis, taken from two further runs on that finer mesh, one without it and one with it and with the program's own choice of bands and screening cutoff, changes it by −0.12 eV. An edge lies between the mesh's points, where the correction is interpolated. The numerical error is about ±0.25 eV, mostly from the basis. The basis's share of that error isn't measured for this crystal, but is taken as 40% of the correction, and at least 0.25 eV.", "The compact d levels of Ti converge very slowly with the basis in GW, so where they form a band edge, the gap rests on the DFT code's correction for that basis, and may be off by a few tenths of an eV. Its accuracy isn't established for Ti, where the error may be larger.", "As is usual, this G₀W₀ takes only the self-energy's diagonal, and linearises the quasiparticle equation. The weights Z are from the runs without the basis correction.", "The DFT code gives the quasiparticle levels and their correction for the basis, and our own scripts extrapolate them in k-points and interpolate them onto a denser mesh of k-points.", "The remaining notes are on the crystal's structure and ground state.", "The crystal lies 21 meV per atom above another structure of this formula, a measured one (COD 9003758) in space group R-3."]}, "run_times": {"this_property": ["G₀W₀@r²SCAN quasiparticle energies with their ground state, 2 runs (10 atoms, 271 bands, 100 eV screening cutoff): 14 s (3×3×3 k-mesh) and 37 s (4×4×4 k-mesh) on 4 vCPUs (AMD EPYC).", "r²SCAN single point with band energies (10 atoms, 108 k-points, bands at 5 k-points): 6 s on 4 vCPUs (AMD EPYC).", "G₀W₀@r²SCAN quasiparticle energies without the basis correction, with their ground state (10 atoms, 4×4×4 k-mesh, 271 bands, 100 eV screening cutoff): 59 s on 4 vCPUs (Intel Xeon).", "G₀W₀@r²SCAN quasiparticle energies with the basis correction, with their ground state (10 atoms, 4×4×4 k-mesh, 209 bands, 101 eV screening cutoff): 68 s on 4 vCPUs (Intel Xeon).", "Together these used 12 vCPU-minutes."]}}